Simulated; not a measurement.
{"formula": "Hf2TiIn", "space_group": "P4/mmm", "property": "plasma frequency and Fermi velocity", "method": {"name": "r²SCAN", "program": "The DFT code and BoltzTraP2 26.3.1", "known_error": "In our tests on 28 metals, its plasma frequencies missed the measured ones by 13% in the median and were mostly too high, most of all in the magnets Fe and FeSn, at 1.7 and 2.6 times the measured."}, "notes": ["BoltzTraP2 interpolated the bands from 308 irreducible k-points. The sums over the Fermi surface are at 300 K, without spin–orbit coupling. The plasma frequency is Drude's, unscreened. All electrons are taken to have one mean free path λ, which isn't calculated. Correlations that make electrons heavier are left out.", "These are the figures of the magnetic order that is given, and can change much with that order.", "The remaining notes are on the crystal's structure and ground state.", "r²SCAN can give a metal moments that are too large, or that the real one lacks, and can choose the wrong order."], "structure": {"cell": {"a": 3.502, "c": 6.808}, "sites": [["Hf", "2g", 0, 0, 0.2393], ["Ti", "1c", 0.5, 0.5, 0], ["In", "1d", 0.5, 0.5, 0.5]], "relaxed_in": "r²SCAN", "starting_structure": "a calculated one from the Alexandria database"}, "values": {"plasma_frequency_eV": 2.35, "rms_fermi_velocity_1e5_m_per_s": 3.68, "resistivity_times_mean_free_path_1e-16_ohm_m2": 36.5, "lowest_plasma_frequency_eV": 1.97, "highest_plasma_frequency_eV": 2.51, "resistivity_times_mean_free_path_along_best_axis_1e-16_ohm_m2": 32.3, "resistivity_times_mean_free_path_along_worst_axis_1e-16_ohm_m2": 49.2}, "ground_state": {"method": "r²SCAN", "program": "dft", "energy_above_hull_meV_per_atom": 18, "magnetic_order": "antiferromagnetic"}, "notes_on_the_results": {"notes": ["The plasma frequency is 2.51 eV in the ab plane and 1.97 along c, with a root mean square of 2.35. On their own k-mesh, these sums have 0.33 states per eV and atom at the Fermi level.", "The resistivity times λ is 32.3 × 10⁻¹⁶ Ω m² in the ab plane and 49.2 along c, with a harmonic mean of 36.5."]}, "run_times": {"this_property": ["r²SCAN single point with band energies, 5 runs (8 atoms, 1,568 k-points, spin-polarised): from 29 s (bands at 126 k-points) to 62 s (bands at 308 k-points) on 16 vCPUs (Intel Xeon), summing to 3.7 min.", "BoltzTraP2, band interpolation and Boltzmann transport, 3 runs (8 atoms, 12 bands): from 4 s (308 irreducible k-points) to 6 s (126 irreducible k-points) on 4 vCPUs (AMD EPYC), summing to 15 s.", "Together these used 60 vCPU-minutes."]}}